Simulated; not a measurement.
{"material": "amorphous Fe₇₃Nb₁₄Ta₁₃", "nominal_atomic_percent": {"Fe": 73.0, "Nb": 14.0, "Ta": 13.0}, "how_its_cells_were_made": "The learned potential PET-OMat-S 1.0 cooled 4 melts of about 100 atoms (starting temperature 1800 to 2000 K) at 14 to 16 K/ps, with its pressure corrected to DFT's, to 45% of their starting temperature, and then to 300 K in a few ps. VASP, in r²SCAN at one k-point, with collinear spin from a ferromagnetic start, then relaxed each glass's atoms and volume at 0 K. So fast a quench leaves more disorder than a real glass has, and the composition may really crystallise or unmix.", "cell": "Number 2 of 4. One cell's values scatter about the glass's.", "atoms_in_the_cell": {"Fe": 75, "Nb": 15, "Ta": 13}, "structure": {"method": "A learned potential's quench, relaxed in r²SCAN by VASP.", "cubic_cell_side_angstrom": 11.18, "positions_angstrom": {"Fe": [[2.46, 9.31, 8.07], [2.47, 0.38, 4.52], [3.39, 6.87, 8.45], [1.42, 4.44, 2.97], [0.08, 0.92, 0.05], [9.73, 0.12, 1.88], [9.14, 0.41, 4.63], [1.8, 0.92, 9.39], [3.51, 9.27, 3.85], [10.43, 1.56, 8.5], [3.1, 2.69, 7.93], [8.5, 9.2, 0.58], [8.12, 1.77, 1.06], [4.45, 4.33, 2.59], [9.35, 2.64, 10.52], [10.31, 7.43, 11.11], [2.58, 2.29, 2.91], [5.76, 7.19, 9.25], [7.45, 7.4, 4.46], [4.46, 10.82, 0.16], [2.13, 10.16, 10.65], [9.82, 7.46, 3.87], [9.05, 2.56, 3.45], [11.08, 6.29, 2.12], [1.24, 8.42, 3.49], [0.53, 5.42, 8.9], [9.54, 3.98, 8.4], [10.95, 9.76, 11.05], [7.62, 5.62, 8.63], [1.26, 9.58, 5.82], [2.62, 3.85, 0.92], [2.68, 4.73, 9.69], [5.51, 8.72, 5.47], [11.0, 4.97, 6.73], [5.2, 11.04, 4.62], [9.49, 4.95, 3.6], [4.8, 8.7, 7.75], [4.71, 2.28, 4.05], [3.54, 4.93, 4.67], [11.17, 0.69, 5.85], [5.57, 2.15, 8.1], [8.54, 9.52, 3.13], [7.11, 3.43, 10.02], [0.2, 1.49, 3.44], [1.48, 8.06, 0.96], [6.04, 8.16, 0.41], [1.05, 5.59, 0.25], [9.41, 9.02, 9.18], [3.64, 10.15, 6.21], [4.14, 0.11, 2.53], [4.01, 11.16, 8.7], [2.31, 2.75, 5.36], [0.11, 3.55, 4.7], [10.96, 10.24, 3.93], [6.66, 5.74, 10.95], [8.05, 7.44, 10.15], [9.82, 6.79, 8.4], [2.36, 1.39, 0.71], [5.73, 6.29, 1.91], [7.13, 3.84, 7.12], [10.51, 8.78, 1.99], [0.74, 2.86, 7.33], [3.76, 8.79, 1.45], [0.77, 7.47, 7.21], [6.36, 1.03, 10.08], [4.0, 8.78, 10.04], [7.95, 1.87, 8.32], [7.45, 10.03, 5.14], [5.02, 6.79, 4.04], [6.84, 10.89, 0.95], [4.18, 1.32, 6.25], [2.0, 0.61, 7.04], [4.96, 4.28, 0.26], [4.77, 3.6, 6.22], [6.77, 1.82, 5.67]], "Nb": [[6.71, 4.36, 4.33], [6.03, 9.11, 2.82], [5.64, 6.18, 6.49], [5.06, 4.66, 8.78], [0.67, 6.26, 4.84], [2.76, 6.51, 2.68], [3.08, 7.58, 5.8], [9.32, 2.77, 6.07], [0.15, 10.33, 8.32], [7.56, 8.21, 7.38], [3.83, 6.47, 11.16], [8.31, 6.91, 1.8], [1.23, 7.74, 9.68], [1.53, 10.6, 2.0], [8.76, 5.84, 6.14]], "Ta": [[8.98, 0.13, 10.26], [8.83, 11.0, 7.26], [5.29, 2.06, 1.37], [2.47, 5.01, 6.96], [7.54, 4.11, 1.66], [0.72, 3.19, 10.09], [9.88, 8.83, 5.91], [7.05, 0.88, 3.21], [10.74, 3.29, 1.6], [9.45, 5.11, 10.78], [6.06, 10.89, 7.11], [3.95, 2.27, 10.18], [6.59, 9.74, 9.67]]}}, "density": {"method": "The volume that VASP's r²SCAN gave after the learned potential's quench.", "known_error": "Against 31 measured amorphous metals it was 3% high on average, and its root-mean-square error in a change was 9%.", "g_per_cm3": 9.43}}